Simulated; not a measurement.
{"formula": "CsNaWS4", "space_group": "P2_1/m", "property": "effective masses", "method": {"name": "r²SCAN+rVV10 without spin–orbit coupling or phonons, as the bare bands' conductivity masses, averaged over each edge's carriers at 300 K", "program": "The DFT code and BoltzTraP2 26.3.1", "known_error": "In our tests against HSE06 with spin–orbit coupling, r²SCAN's mean masses were 8% off for the electrons of 12 semiconductors and 13% off for the holes of nine, which were mostly too light."}, "notes": ["A carrier's mass is the harmonic mean over directions.", "The distance to the next band is the least at one k-point, among the states within 0.1 eV of the edge.", "Coordinates of k are in the reciprocal axes of the conventional cell.", "The remaining notes are on the crystal's structure and ground state.", "The gap in r²SCAN+rVV10 is typically 20 to 30% too narrow, by our tests."], "values": {"electron_mass_mₑ": 1.3, "electron_masses_by_direction_mₑ": {"along b": 0.7, "at 3° from a": 1.6, "at 3° from the normal to the ab plane": 4.0}, "electron_density_of_states_mass_mₑ": 1.5, "effective_density_of_conduction_states_at_300_K_per_cm3": 4.7e+19, "conduction_bottom_at": "Γ", "distance_to_the_next_conduction_band_eV": 0.32, "hole_mass_mₑ": 1.7, "hole_masses_by_direction_mₑ": {"along b": 0.68, "along a": 3.1, "normal to the ab plane": 39}, "hole_density_of_states_mass_mₑ": 3.8, "effective_density_of_valence_states_at_300_K_per_cm3": 1.9e+20, "valence_top_at": "near k = (0.43, 0, −0.43)", "distance_to_the_next_valence_band_eV": 0.02}, "structure": {"cell": {"a": 6.347, "b": 6.993, "c": 9.66, "beta": 110.32}, "sites": [["Cs", "2e", 0.1983, 0.25, 0.4181], ["Na", "2e", 0.2833, 0.25, 0.966], ["W", "2e", 0.6895, 0.25, 0.817], ["S", "2e", 0.8936, 0.25, 0.6736], ["S", "2e", 0.8978, 0.25, 0.05], ["S", "4f", 0.5304, 0.4981, 0.2283]], "relaxed_in": "r²SCAN+rVV10", "starting_structure": "a calculated one from the Alexandria database"}, "ground_state": {"method": "r²SCAN+rVV10", "program": "dft", "energy_above_hull_meV_per_atom": 4, "magnetic_order": "none"}, "run_times": {"this_property": ["r²SCAN+rVV10 single point with band energies, 5 runs (14 atoms, 24 k-points): from 5 s (bands at 48 k-points) to 26 s (bands at 320 k-points) on 16 vCPUs, summing to 70 s.", "r²SCAN+rVV10 single point with band energies (14 atoms, 24 k-points, bands at 1 k-point): 13 s on 4 vCPUs (AMD EPYC).", "BoltzTraP2, band interpolation and Boltzmann transport (14 atoms, 8 bands, 547 irreducible k-points): 5 s on 4 vCPUs (Intel Xeon).", "Together these used 20 vCPU-minutes."]}}